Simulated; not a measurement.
{"film": "amorphous InGaZnO₄ of low density (5.24 g/cm³)", "defect": "one added H", "method": "Plane-wave PAW DFT in VASP 6.6.1, with the potentials In_d, Ga_d_GW, Zn, O and H, at 450 eV, in a periodic amorphous cell of about 72 metal atoms, made self-consistent at the one k-point (¼, ¼, ¼). Each run begins with a rough one in PBEsol, which in a charged cell gives a BRMIX warning, as it starts from neutral atoms. Every run is a single point at a structure that r²SCAN relaxed in our DFT code, in a cell that a learned potential had quenched. A defect's structure is a minimum from a search about one site. It needn't be the lowest there, nor its charge the stable one. The cell has one defect for about 100 O, and a uniform background cancels any charge. Its O are matched to the perfect film's by the least movement, which also names any vacant site, and a distance from the defect is from the nearest of that site and its H. r²SCAN and LAK are meta-GGAs, and HSE06 is a screened hybrid. A shift is a core electron's binding energy, as XPS sees it, less its element's mean in the perfect cell. An initial-state shift has no hole, and is that of the depth of r²SCAN's 1s level, for the metals too. A shift with the hole comes from the cost in total energy of taking an electron from one atom's O 1s, In 3d, Ga 2p or Zn 2p shell and out of the cell, while the valence electrons relax, without spin, and the atoms and the other core electrons are held. That cost less the 1s level's depth is set against its mean over eight O, or two atoms of that metal, drawn at random from the perfect cell, and the difference is added to the initial-state shift. A defect's cell is aligned with the perfect one on the levels of the half of the atoms that lie furthest from the defect. The atoms described are any hydroxyl's O, the nearest metal to any H on metal and, where electrons are trapped, the nearby metal or pair of metals whose spheres gain most s electrons in r²SCAN. Beside an H, those must also match the metals that hold the electrons in our DFT code. If that leaves no O or no metal, the most changed one is added, which is that within 4 Å whose 1s level the defect moves most, up or down. In, Ga and Zn count as bonded to O within 2.65, 2.35 and 2.5 Å, and to H within 2.45, 2.2 and 2.25, and H to O within 1.3.", "film's_making": "The film is modelled by 8 cubic, periodic and stoichiometric cells of 168 atoms, with no surface and no hydrogen of their own. A learned potential cooled each from a melt, at 10 K/ps from 1,900 to 700 K, in a swollen box that it then released, which left it less dense, with wider voids. r²SCAN relaxed the cells to zero pressure, though a cube keeps a shear stress of about 1 GPa, and aged them: it put a vacancy (neutral, and +2) or a proton at each O, or a hydride beside each metal atom, relaxed, undid that and relaxed again, and kept any form that was over 0.04 eV lower with no O–O or metal–metal bond. A wider search can still find lower ones. A sputtered or ALD film isn't made so, and its structure may differ.", "known_errors": "An initial-state shift can have the wrong sign beside a defect: in our first 450 or so defects, r²SCAN's hole added 0.4 to 1.0 eV at a hydroxyl, and took 0.3 to 1.0 eV from a metal with trapped electrons, 0.2 ± 0.1 from a hydride's metal and 0.1 ± 0.2 from an O beside a vacancy. Beside a charged defect that was alone, with no free carriers, the shifts would be roughly 0.2 eV higher for each positive charge and lower for each negative one, which can be 100% of them, and that isn't added. The few drawn atoms leave the zero of the shifts with a hole unsure by about 0.04 eV, or 8% of a shift of 0.5 eV. In five defects' cells, a cutoff of 600 eV or four k-points moved r²SCAN's shifts by at most 0.01 eV, or 2% of their mean size. Between gases, such shifts were within about 5% of those of PySCF with all electrons, though each metal had only two or three gases. No larger cell was tried, and no second code has repeated a film.", "lab_check": "Against hydroxyls' measured O 1s shifts in eight crystalline hydroxides and oxyhydroxides, r²SCAN's were 14% (0.16 eV) off on average, mostly too small, which passes our bar of 25%. LAK's and HSE06's were 12% off. In amorphous InGaZnO₄, ZnGa₂O₄ and ZnAl₂O₄, seven separations of O 1s from a metal's line, less the same in that metal's own oxide, were 92% (0.23 eV) off in r²SCAN, which misses that bar, though the sources themselves scatter by 0.1 to 0.3 eV. The shifts of metal–metal bonds in GaSe and InSe had the right sign and were 33% too small, but are too few for a test. No shift at a vacancy or a hydride was checked.", "series": "XPS shifts: added H atoms in amorphous InGaZnO₄ of low density (5.24 g/cm³)", "cell": {"name": "cell 7, site 102", "atoms_with_no_defect": "In24 Ga24 Zn24 O96", "side_Å": 13.43, "film's_density_g/cm³": 5.24}, "charge": "+1", "hydrogen_is": "a hydroxyl", "atoms_within_4_Å_of_the_defect_or_described_below,_by_their_numbers_in_this_cell,_xyz_in_Å": "H 168: 0.00 0.00 0.00; O 83: 0.75 0.05 0.65; O 144: -1.07 0.03 -1.19; Zn 69: -0.91 -1.99 -0.89; In 1: 2.21 1.09 -0.29; In 4: -1.93 1.78 -0.45; In 12: 0.55 -1.35 2.24; O 93: -0.66 -2.48 0.95; O 86: -0.38 2.85 0.47; O 118: 0.40 -2.46 -2.16; O 110: 2.59 0.16 -2.10; O 153: -0.51 -0.08 3.44; Zn 68: 1.29 -1.13 -3.17; In 7: -2.78 -0.32 -2.38; O 108: 2.58 -1.98 2.00; O 90: -2.88 2.10 1.51; O 78: 2.37 3.12 -0.27; O 102: 3.66 0.81 1.28; O 149: -2.85 -2.33 -1.55", "atoms": [{"line": "O 1s of atom 83", "is": "a hydroxyl's O", "neighbours_(and_how_many_O_each_metal_has)": "In at 2.02 Å (4 O), In at 2.12 Å (5 O); H at 0.996 Å", "from_the_defect_Å": 1.0, "in_the_perfect_film": "In at 1.97 Å (4 O), Zn at 2.01 Å (4 O), In at 2.07 Å (5 O)", "moved_from_there_Å": 0.22, "initial-state_shift_in_r²SCAN_eV": 0.49, "of_which_the_change_from_the_perfect_film_eV": 1.12, "shift_with_the_hole_eV": {"r²SCAN": 0.92, "LAK": 1.03, "HSE06": 0.94}}, {"line": "Zn 2p of atom 69", "is": "the most changed metal within 4 Å", "neighbours": "O at 1.89, 1.92, 2.05 and 2.08 Å; nearest metal In at 2.92 Å", "from_the_defect_Å": 2.36, "in_the_perfect_film": "O at 1.91, 1.95, 1.97 and 2.01 Å; nearest metal Zn at 3.03 Å", "moved_from_there_Å": 0.93, "initial-state_shift_in_r²SCAN_eV": 0.03, "of_which_the_change_from_the_perfect_film_eV": 0.6, "shift_with_the_hole_eV": {"r²SCAN": 0.0, "LAK": -0.01, "HSE06": -0.03}}], "other_atoms_within_4_Å": {"columns": "the atom (and its neighbours), its distance from the defect in Å, its initial-state shift in r²SCAN, and the change in that from the perfect film, in eV", "rows": ["O 144 (In2Zn) 1.60 -0.17 0.33", "In 1 (4 O) 2.48 0.67 0.33", "In 4 (5 O) 2.66 -0.08 0.13", "In 12 (5 O) 2.67 -0.26 0.35", "O 93 (InGaZn) 2.74 0.18 0.45", "O 86 (InGa2) 2.91 0.48 0.01", "O 118 (InZn2) 3.30 -0.42 0.18", "O 110 (In3Zn) 3.34 0.47 0.24", "O 153 (InZn2) 3.47 -0.65 0.06", "Zn 68 (4 O) 3.60 0.17 0.12", "In 7 (5 O) 3.67 -0.07 0.40", "O 108 (InGaZn) 3.82 0.02 0.20", "O 90 (In2GaZn) 3.87 0.06 0.06", "O 78 (InGaZn) 3.92 0.32 0.06", "O 102 (In2GaZn) 3.96 0.94 0.18", "O 149 (In2GaZn, was In2Ga) 3.99 0.34 0.64"]}, "initial-state_shifts_in_r²SCAN_of_the_cell's_95_O_other_than_a_hydroxyl's": {"mean_change_from_the_perfect_film_of_the_11_within_4_Å_eV": 0.22, "greatest_eV": {"here": 1.02, "at_the_same_sites_in_the_perfect_film": 0.86}, "number_over_+0.8_eV": {"here": 3, "at_the_same_sites_in_the_perfect_film": 1}}, "rough_addition_to_the_shifts_beside_the_defect_if_it_were_alone,_with_no_background_or_free_carriers,_as_a_point_charge_in_the_film's_calculated_static_permittivity_eV": 0.25, "mean_seconds_for_one_hole_on_16_vCPUs,_with_the_last_two_starting_from_r²SCAN's_orbitals": {"the start in PBEsol": 332, "r²SCAN": 522, "LAK": 599, "HSE06": 2942}, "run_times": ["r²SCAN ground state, with core levels and field gradients, in VASP, 2 runs (168 to 169 atoms): 525 to 798 s each on 16 vCPUs (AMD EPYC, Intel Xeon).", "single points with a core hole in r²SCAN, then LAK, then HSE06, in VASP, 2 runs (169 atoms): 4,186 to 4,608 s each on 16 vCPUs (AMD EPYC).", "LAK ground state, with core levels and field gradients, in VASP (169 atoms): 1,017 s on 16 vCPUs (AMD EPYC).", "HSE06 ground state, with core levels and field gradients, in VASP (169 atoms): 3,435 s on 16 vCPUs (AMD EPYC)."]}